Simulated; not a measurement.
{"formula": "Tl2HfSe3", "space_group": "P2_1/m", "property": "phonon spectrum", "method": {"name": "harmonic phonons by finite displacements in r²SCAN+rVV10", "program": "The DFT code for the forces and phonopy 4.13 for the interpolation, with our own scripts for the force constants and sums", "known_error": "In our tests of r²SCAN on insulators without moments, the highest optical frequency at Γ, without any longitudinal shift, was typically 1.3% from the measured one (91 crystals) and the entropy at 298 K 1.2% (62), with nine in ten within about 6 and 4%, but one soft polar mode was 30% too low."}, "notes": ["The force constants are from frozen waves at 8 distinct wavevectors, on a superlattice that is at least 7 Å across.", "The LO–TO splitting is from Born charges and ε∞ found by perturbation theory with r²SCAN.", "The optical frequencies at Γ are without the shift of the longitudinal modes.", "On a superlattice under 10 Å across the displacements may be off by 5% or more, since it has few of the long waves on which they rest.", "The sums over the modes are given whether or not the crystal survives to each temperature, and leave out anharmonicity and thermal expansion.", "An instability between the calculated wavevectors could be missed, as could a weak one to a uniform strain.", "The Debye temperature is that of a Debye spectrum with the same mean frequency, and can lie far from the usual one, which rests on the sound waves.", "The dispersion's lines are in the reciprocal axes of the conventional cell, and run from Γ up to the wave that doubles the primitive cell. A point with * is interpolated, which is least sure for the lowest branches, and can make a real mode imaginary. At ζ = 0 the longitudinal modes have their shift for that direction. On a superlattice under 10 Å across, a low mode with * can be off by half or more, as one was in our test of HfVGe.", "Wavevectors q are in the reciprocal axes of the conventional cell.", "The vibrations are calculated without spin–orbit coupling, which can shift them with such heavy atoms.", "The remaining notes are on the crystal's structure and ground state.", "Without spin–orbit coupling, a narrow gap in r²SCAN+rVV10 of a compound of Sb, Te, Hg or Tl can be too wide as well as too narrow.", "With spin–orbit coupling a gap in r²SCAN+rVV10 is usually too narrow, so it needn't be nearer the real one than the gap without."], "values": {"has_imaginary_modes": false, "highest_frequency_cm-1": 217, "optical_frequencies_at_gamma_cm-1": [29, 32, 37, 39, 40, 41, 41, 43, 45, 48, 49, 59, 69, 72, 86, 103, 106, 107, 109, 111, 122, 129, 130, 141, 144, 151, 162, 176, 177, 180, 188, 199, 200], "highest_longitudinal_frequency_at_gamma_cm-1": 217, "frequencies_at_zone_boundary_cm-1": {"q = (1/2, 0, 0)": [19, 24, 26, 27, 33, 37, 37, 38, 40, 42, 46, 48, 50, 53, 54, 72, 74, 85, 105, 106, 107, 109, 109, 122, 131, 132, 141, 144, 152, 163, 173, 181, 183, 195, 205, 211], "q = (0, 0, 1/2)": [20, 25, 25, 26, 27, 37, 38, 40, 41, 42, 44, 44, 49, 53, 58, 61, 67, 95, 105, 107, 107, 107, 110, 122, 135, 138, 142, 144, 154, 162, 180, 183, 184, 197, 202, 204], "q = (1/2, 0, 1/2)": [21, 23, 23, 29, 29, 35, 36, 37, 39, 41, 44, 49, 52, 56, 59, 70, 71, 86, 105, 106, 107, 108, 108, 122, 130, 133, 141, 144, 152, 163, 173, 179, 186, 194, 205, 206], "q = (1/2, 1/2, 0)": [28, 28, 31, 31, 37, 37, 41, 41, 48, 48, 54, 54, 64, 64, 83, 83, 106, 106, 112, 112, 114, 114, 132, 132, 143, 143, 150, 150, 159, 159, 168, 168, 179, 179, 193, 193], "q = (1/2, 1/2, 1/2)": [30, 30, 32, 32, 36, 36, 41, 41, 47, 47, 54, 54, 64, 64, 80, 80, 106, 106, 111, 111, 114, 114, 133, 133, 145, 145, 150, 150, 157, 157, 172, 172, 178, 178, 192, 192], "q = (0, 1/2, 1/2)": [30, 30, 34, 34, 36, 36, 40, 40, 48, 48, 57, 57, 64, 64, 80, 80, 105, 105, 109, 109, 116, 116, 132, 132, 142, 142, 152, 152, 156, 156, 168, 168, 183, 183, 194, 194], "q = (0, 1/2, 0)": [30, 30, 33, 33, 36, 36, 42, 42, 48, 48, 56, 56, 64, 64, 81, 81, 105, 105, 109, 109, 114, 114, 131, 131, 142, 142, 153, 153, 157, 157, 167, 167, 184, 184, 194, 194]}, "dispersion_cm-1": {"(ζ, 0, 0)": {"ζ = 0": [0, 0, 0, 29, 32, 38, 39, 40, 41, 41, 43, 45, 48, 49, 68, 69, 83, 86, 103, 106, 107, 109, 117, 122, 129, 130, 141, 144, 156, 162, 177, 178, 180, 194, 200, 217], "ζ = 1/4*": [12, 14, 27, 29, 31, 36, 38, 39, 40, 41, 42, 47, 48, 49, 64, 69, 79, 86, 104, 106, 108, 108, 113, 122, 130, 131, 141, 144, 154, 163, 174, 180, 182, 194, 202, 215], "ζ = 1/2": [19, 24, 26, 27, 33, 37, 37, 38, 40, 42, 46, 48, 50, 53, 54, 72, 74, 85, 105, 106, 107, 109, 109, 122, 131, 132, 141, 144, 152, 163, 173, 181, 183, 195, 205, 211]}, "(0, ζ, 0)": {"ζ = 0": [0, 0, 0, 29, 32, 37, 39, 40, 41, 41, 43, 45, 48, 49, 59, 69, 72, 86, 106, 107, 108, 111, 122, 129, 130, 140, 144, 151, 162, 176, 177, 180, 183, 188, 199, 200], "ζ = 1/4*": [25, 25, 28, 38, 38, 40, 41, 42, 43, 46, 49, 50, 66, 68, 69, 80, 92, 94, 106, 109, 117, 117, 125, 126, 136, 146, 150, 157, 162, 164, 171, 173, 176, 180, 191, 199], "ζ = 1/2": [30, 30, 33, 33, 36, 36, 42, 42, 48, 48, 56, 56, 64, 64, 81, 81, 105, 105, 109, 109, 114, 114, 131, 131, 142, 142, 153, 153, 157, 157, 167, 167, 184, 184, 194, 194]}, "(0, 0, ζ)": {"ζ = 0": [0, 0, 0, 29, 32, 38, 39, 40, 41, 41, 44, 45, 48, 49, 60, 69, 80, 86, 103, 106, 107, 109, 111, 122, 130, 141, 142, 144, 154, 162, 177, 180, 188, 199, 200, 204], "ζ = 1/4*": [13, 13, 18, 29, 32, 36, 39, 40, 41, 42, 43, 46, 49, 49, 60, 66, 72, 92, 104, 106, 107, 108, 110, 122, 132, 141, 141, 144, 154, 162, 179, 180, 187, 198, 201, 204], "ζ = 1/2": [20, 25, 25, 26, 27, 37, 38, 40, 41, 42, 44, 44, 49, 53, 58, 61, 67, 95, 105, 107, 107, 107, 110, 122, 135, 138, 142, 144, 154, 162, 180, 183, 184, 197, 202, 204]}}, "density_of_states": {"bin_width_cm-1": 20, "percent_of_modes": [1, 17, 17, 8, 4, 14, 8, 11, 11, 7, 1]}, "mean_frequency_cm-1": 100, "mean_frequency_by_element_cm-1": {"Tl": 45, "Hf": 103, "Se": 136}, "debye_temperature_of_the_mean_frequency_K": 192, "widest_gap_cm-1": 0, "zero_point_energy_meV_per_atom": 18.6, "vibrational_free_energy_meV_per_atom": {"50 K": 16, "100 K": 7, "200 K": -26, "298 K": -70, "600 K": -251, "1000 K": -551}, "vibrational_entropy_J_per_K_mol_atoms": {"50 K": 11.2, "100 K": 23.2, "200 K": 38.6, "298 K": 48.2, "600 K": 65.4, "1000 K": 78.1}, "isochoric_heat_capacity_J_per_K_mol_atoms": {"50 K": 13.8, "100 K": 20.4, "200 K": 23.6, "298 K": 24.3, "600 K": 24.8, "1000 K": 24.9}, "isochoric_specific_heat_at_298_K_J_per_g_K": 0.177, "mean_on_site_force_constant_N_per_m": {"Tl": 30, "Hf": 141, "Se": 94}, "rms_displacement_along_one_axis_at_298_K_Å": {"Tl": 0.162, "Hf": 0.102, "Se": 0.111}, "rms_displacement_along_one_axis_at_0_K_Å": {"Tl": 0.046, "Hf": 0.035, "Se": 0.044}, "rms_displacement_by_axis_at_298_K_Å": {"Tl": {"a": 0.166, "b": 0.16, "c": 0.16}, "Hf": {"a": 0.107, "b": 0.092, "c": 0.109}, "Se": {"a": 0.112, "b": 0.102, "c": 0.12}}}, "structure": {"cell": {"a": 8.146, "b": 3.882, "c": 10.623, "beta": 97.39}, "sites": [["Tl", "2e", 0.0639, 0.25, 0.1587], ["Tl", "2e", 0.7504, 0.25, 0.5038], ["Hf", "2e", 0.4101, 0.25, 0.8345], ["Se", "2e", 0.1307, 0.25, 0.69], ["Se", "2e", 0.4526, 0.25, 0.2891], ["Se", "2e", 0.6913, 0.25, 0.0139]], "relaxed_in": "r²SCAN+rVV10", "starting_structure": "a measured one from the Crystallography Open Database"}, "ground_state": {"method": "r²SCAN+rVV10", "program": "dft", "energy_above_hull_meV_per_atom": 0, "magnetic_order": "none"}, "notes_on_the_results": {"notes": ["The zone's boundary is listed only where a wave doubles the cell. The softest mode there has 52% of its kinetic energy on Tl, 26% on Se and 22% on Hf, and moves the atoms mostly along b. Tl moves furthest.", "The spectrum has no gap wider than 6 cm⁻¹."]}, "run_times": {"this_property": ["r²SCAN+rVV10 single point, 97 runs: from 14 s (12 atoms, 192 k-points) to 2.8 min (24 atoms, 96 k-points) on 16 vCPUs, summing to 95 min.", "r²SCAN DFPT permittivity and Born charges with their ground state (12 atoms, 120 k-points, further k-points of its own for the field's response): 9 s on one H100 GPU.", "phonopy, phonon spectrum and thermal properties from given force constants (12 atoms): 5 s on 4 vCPUs (Intel Xeon).", "phonopy, phonon density of states from given force constants (12 atoms): 2 s on 4 vCPUs (Intel Xeon).", "phonopy, phonon dispersion from given force constants (12 atoms): 1 s on 4 vCPUs (Intel Xeon).", "Together these used 25 vCPU-hours and 9 s of an H100."]}}